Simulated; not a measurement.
{"formula": "Sr4CuFe3O12", "space_group": "Im-3m", "property": "band gap", "method": {"name": "HSE06, without phonons or spin–orbit coupling", "program": "dft", "known_error": "In our tests HSE06 and r²SCAN disagreed on which magnets are half-metals, as on Co₂MnSi and Co₂FeSi, and we have no test of one spin's gap against measurement."}, "notes": ["HSE06 exaggerates a metal's splitting of the spins, and can make a half-metal of one that really has no such gap, or no moments.", "The calculation keeps the crystal's symmetry, so it could miss a gap that needs orbitals or charges to order, or atoms to pair.", "The remaining notes are on the crystal's structure and ground state.", "r²SCAN binds monovalent Cu in oxides too weakly against divalent Cu and the metal, by about 0.1 eV for each Cu atom in our test against measurement. So it makes Cu₂O unstable against CuO and Cu, though the real one is stable.", "r²SCAN+U can choose the wrong magnetic order, or give one to a crystal that really has none."], "caution": "Some of these results are doubtful; see the notes after them.", "structure": {"cell": {"a": 7.676}, "sites": [["Sr", "8c", 0.25, 0.25, 0.25], ["Cu", "2a", 0, 0, 0], ["Fe", "6b", 0, 0.5, 0.5], ["O", "12d", 0.25, 0, 0.5], ["O", "12e", 0.2558, 0, 0]], "relaxed_in": "r²SCAN+U (U = 2.5 eV on Fe)", "starting_structure": "a calculated one from the Alexandria database"}, "values": {"band_gap_eV": 0.0, "gap_of_one_spin_eV": 0.5, "sizes_of_the_largest_moments_within_atomic_spheres_μB": {"Fe": 3.31, "Cu": 1.07, "O": 0.14}}, "ground_state": {"method": "r²SCAN+U", "program": "dft", "energy_above_hull_meV_per_atom": 39, "band_gap_eV": 0.0, "magnetic_order": "ferrimagnetic"}, "notes_on_the_results": {"notes": ["It is a half-metal in HSE06: the minority spin has a gap of 0.50 eV, with the Fermi level about 0.4 eV above the gap's lower edge.", "The moments change markedly in HSE06: one on Cu is 1.07 μB and has turned over, against 0.39 μB in r²SCAN+U.", "In r²SCAN+U it isn't a half-metal.", "HSE06's run for the gap ends with other moments than the ground state's: the net moment per formula unit goes from 10.55 to 13.00 μB.", "The remaining notes are on the crystal's structure and ground state.", "The crystal comes out as a metal with its U, which suits insulators: a U favours moments, and an order of charges or orbitals that would open a gap can be missed."]}, "run_times": {"this_property": ["HSE06 single point with band energies, 2 runs (20 atoms, 4×4×4 k-mesh, bands at 5 k-points, spin-polarised): 81 to 84 s each on 16 vCPUs (AMD EPYC).", "PBEsol+U single point, 6 runs (20 atoms, 3×3×3 k-mesh, spin-polarised): 8 to 19 s each on 4 vCPUs (AMD EPYC), summing to 84 s.", "PBEsol+U search for the lowest filling of the orbitals (20 atoms, 3×3×3 k-mesh, spin-polarised, light settings): 9 s on 4 vCPUs (AMD EPYC).", "Together these used 50 vCPU-minutes."]}}